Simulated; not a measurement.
{"fragment": "SiH", "formula": "SiH", "covered_by": "Si*, 15 in the cell, or 12.8 a nm²", "face": "CoSi(100)", "about": "Part of a network of reactions for the thermal atomic layer deposition of CoSi on itself. The slab was cut from the crystal at rev-vdW-DF2's lattice (a = 4.419 Å), and is 7.5 Å thick, with its lowest 50% of atoms held and Co and Si outermost. In rev-vdW-DF2 it had the lowest surface energy, by only 1 to 3%, of 29 endings of 6 low-index faces that aren't polar, each in its smallest cell, at chemical potentials midway between those of the film's equilibria with its two neighbouring solids. In rev-vdW-DF2's tests of this slab with Cl, CO and an adatom, a finer k-mesh than the energies' moved an energy of adsorption by up to 0.008 eV (0.5%), a wider cell (where the site was the same) by 0.005 eV (0.3%), and more held layers by 0.01 eV (0.7%), where the percentages are of those energies' mean size. The clean slab has no moment in rev-vdW-DF2, but r²SCAN+rVV10 has a magnetic state that is 20 meV an atom lower, which isn't used.", "method": "Plane-wave PAW DFT in our DFT code. rev-vdW-DF2 made the structures and vibrations, from starts that learned potentials proposed, and r²SCAN+rVV10, optB88-vdW and RPBE are single points on those structures. optB88-vdW is close kin to rev-vdW-DF2, so their agreement shows little. RPBE has no dispersion, so it binds large fragments too weakly, to the slab and to each other. A star marks what is adsorbed. Energies are electronic, with no zero-point energy unless they say so. PET-MAD ran with D3 dispersion. The slab is Co48Si48, with its lowest 48 atoms held, in a cell of 1.17 nm² by 25 Å, with a dipole correction. Its k-mesh is 2×2 shifted for structures and 3×3 for energies, which are extrapolated from a Gaussian smearing of 0.2 eV. Each energy had a search for lower electronic states. rev-vdW-DF2's also tested for a magnet, and the other methods have spin only where it found one. In a bond or a structure the slab's atoms are marked (s) and the layer's (l), and z is from the slab's highest atom under the layer alone. Atoms count as bonded within 1.22 times the sum of their covalent radii plus 0.1 Å, and hollows of different stacking aren't told apart. Wavenumbers are with the slab held still, so by the reduced mass the stretch of a bond to one of its atoms is too low, by up to about half where that atom is much the lighter. The layer is held still too, so the stretch of a heavy atom's bond to one of its light atoms can be several times too low. The layer serves as the surface. Its atoms stay near their places in the lowest arrangement found in which all touch the slab, and none of the slab's moves by over about 1.8 Å. Each energy is taken against that layer alone. Whatever the equation names is added to the whole layer. Whether such a layer would form, or last at a process's temperature, isn't tested here.", "the_layer_alone_in_rev-vdW-DF2": {"copies_by_their_bonds": {"Si to 1 Co and 1 Si": 6, "Si to 1 Co": 6, "Si to 1 Co and 2 Si": 3}, "contacts_of_bonding_length_between_copies": {"Si–Si": 21}}, "known_errors": ["Against 9 binding energies of H, O and small molecules on Ru, Rh and Ir, derived from measurements, the mean absolute error was 0.33 eV (29% of the mean size) in rev-vdW-DF2, 0.49 (43%) in r²SCAN+rVV10, 0.33 (29%) in optB88-vdW and 0.29 (25%) in RPBE. In rev-vdW-DF2, all of them were too strong. RPBE's error is mostly that of NH₃ and two alkanes, which it binds too weakly or not at all. In rev-vdW-DF2, 7 differences between them of over 0.2 eV (0.61 on average) were 25% off, and 100% had the right sign. So rev-vdW-DF2 missed our pass mark (0.2 eV and 25%, with differences under 50% off and 85% right in sign). Trends between faces are barely tested. No measured case had a halogen, a precursor or a large ligand, or was on Mo or a compound.", "That check is of clean faces. Among spectators only two values were checked, water's binding among O on Ru and CO's barrier to burning among O on Rh (with 0.44 of a layer, against the measured 0.5), and the mean absolute error was 0.18 eV (20% of the mean size) in rev-vdW-DF2, 0.33 (37%) in r²SCAN+rVV10, 0.18 (21%) in optB88-vdW and 0.27 (30%) in RPBE. These are too few for a pass.", "A lower arrangement may exist. A fragment that is no step's reactant has seldom had such a start.", "Of 161 random states and tops on covered faces, a search twice as long from another seed found one lower by over 0.1 eV for 29 (18%), by 1.12 eV at most, and only a higher one for 25. It found one for 1 of the 2 that had none.", "In 14 random cases with no spin in the narrower cells, VASP's r²SCAN+rVV10 gave the saddles' heights over their two ends within 0.008 eV of this program's on average (1.0% of their mean size), and 0.04 eV at worst."], "search": "The learned potential PET-MAD relaxed 32 starts, and then 16 changes to the lowest. Another learned potential relaxed the lowest again, with more starts. DFT relaxed 4 of the proposed structures.", "reaction": "SiH4(g) → SiH* + 1.5 H2(g)", "its_energy_eV": {"covered": {"rev-vdW-DF2": 0.14, "r²SCAN+rVV10": 0.3, "optB88-vdW": 0.35, "RPBE": 0.37, "range": "0.23 eV, 79% of their mean size (0.21 eV without RPBE)", "signs": "agree"}, "clean": {"rev-vdW-DF2": -0.48, "r²SCAN+rVV10": -0.5, "optB88-vdW": -0.3, "RPBE": -0.12}}, "rise_from_the_clean_face_eV": {"rev-vdW-DF2": 0.62, "r²SCAN+rVV10": 0.8, "optB88-vdW": 0.65, "RPBE": 0.49, "range": "0.31 eV, 48% of their mean size (0.18 eV without RPBE)", "signs": "agree"}, "in_rev-vdW-DF2": {"bonded": "Si to 3 Si", "bonded_on_the_clean_face": "Si to 2 Co and 2 Si; H to 1 Co", "bonds_to_the_slab_Å": {"Si1–Si(l)": [2.35, 2.38, 2.4]}, "own_bonds_Å": {"Si1–H2": 1.5}, "bader_charge_e": 0.06, "bader_charges_e": {"Si1": 0.68, "H2": -0.62}, "work_function_eV": {"the_layer_alone": 4.51, "with_it": 4.56}, "wavenumbers_cm-1": "265 269 298 513 576 2100", "structure_Å": "Si1 0.00 0.00 2.99; H2 0.59 0.05 4.37; Si(l) 1.61 0.08 1.24; Si(l) -1.45 -1.72 2.14; Si(l) -0.92 1.93 2.01"}, "notes_on_the_results": {"doubts": ["SiH* moves an atom of the slab or the layer by 1.48 Å, so it doesn't simply lie on the face as that was cut."]}, "run_times": ["a search for a fragment's layers with the learned potential PET-MAD (120 atoms): 4,148 s on 16 vCPUs (AMD EPYC).", "anneals by molecular dynamics, and relaxations with a learned potential, and not DFT (111 atoms): 168 s on one shared H100.", "relaxations with a learned potential, and not DFT, 2 runs (111 to 113 atoms): 1 to 6 s each on one shared H100.", "rev-vdW-DF2 relaxation of a slab in our DFT code, 8 runs (111 to 113 atoms): 69 to 305 s each on 16 vCPUs (AMD EPYC, Intel Xeon).", "rev-vdW-DF2 single point on a slab in our DFT code, with a search for lower electronic states, 4 runs (111 to 113 atoms): 29 to 859 s each on 16 vCPUs (AMD EPYC, Intel Xeon).", "a search for a fragment's poses with the learned potential PET-MAD (113 atoms): 282 s on 16 vCPUs (Intel Xeon).", "r²SCAN+rVV10 single point on a slab in our DFT code, with a search for lower electronic states, 2 runs (111 to 113 atoms): 332 to 681 s each on 16 vCPUs (Intel Xeon).", "optB88-vdW single point on a slab in our DFT code, with a search for lower electronic states, 2 runs (111 to 113 atoms): 70 to 195 s each on 16 vCPUs (AMD EPYC, Intel Xeon).", "RPBE single point on a slab in our DFT code, with a search for lower electronic states, 2 runs (111 to 113 atoms): 43 to 119 s each on 16 vCPUs (AMD EPYC, Intel Xeon).", "rev-vdW-DF2 force constants of an adsorbate by finite differences in our DFT code (113 atoms): 587 s on 16 vCPUs (Intel Xeon)."]}